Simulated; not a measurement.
{"formula": "PmTbS3", "space_group": "Pnma", "property": "refractive index and optical absorption", "method": {"name": "r²SCAN by independent particles, moved to HSE06's gap, without excitons, local fields, phonons or spin–orbit coupling", "program": "our DFT code", "known_error": "We have no test with 4f electrons held in the core, and in our tests on 54 other crystals with direct gaps over 1.2 eV, it missed the refractive index measured below the gap by 3% on average."}, "notes": ["The 4f electrons of Pm and Tb are held in the core, so every transition from or to them is missing, and the real crystal can absorb light below these onsets.", "The onsets share the error of HSE06's gap. In our tests on six semiconductors with 4f electrons in the core, HSE06's gap was narrower than the measured one, mostly an edge of absorption, by 0.35 eV on average and by up to 0.6.", "The remaining notes are on the crystal's structure and ground state.", "Pm and Tb are calculated as trivalent, with their 4f electrons held in the core, so those moments and levels are left out. Their PAW files are pslibrary's, regenerated with an added f projector that was set by agreement with VASP."], "caution": "Some of these results are doubtful; see the notes after them.", "structure": {"cell": {"a": 7.389, "b": 3.974, "c": 15.383}, "sites": [["Pm", "4c", 0.1431, 0.25, 0.2022], ["Tb", "4c", 0.2675, 0.25, 0.9566], ["S", "4c", 0.0112, 0.25, 0.394], ["S", "4c", 0.1491, 0.25, 0.7834], ["S", "4c", 0.3749, 0.25, 0.5641]], "relaxed_in": "r²SCAN", "starting_structure": "a calculated one from the Alexandria database"}, "values": {"refractive_index_at_long_wavelengths": 2.64, "electronic_permittivity": 6.98, "refractive_index_at_589_nm": 2.86, "refractive_index_at_589_nm_by_polarisation": {"along a": 2.84, "along b": 2.87, "along c": 2.87}, "birefringence_at_long_wavelengths": 0.037, "birefringence_at_589_nm": 0.034, "abbe_number": null, "onset_of_direct_absorption_at_1_per_μm_eV": 2.03, "onset_above_band_gap_eV": 0.53, "onset_of_direct_absorption_at_10_per_μm_eV": 3.02, "direct_absorption_at_589_nm_per_μm": 1.0, "efficiency_of_an_ideal_solar_cell_0.5_μm_thick_by_direct_absorption_percent": 13.2}, "ground_state": {"method": "r²SCAN", "program": "our DFT code", "energy_above_hull_meV_per_atom": 0, "magnetic_order_without_4f_moments": "none"}, "notes_on_the_results": {"notes": ["Every transition is moved up by 0.45 eV, which makes the least direct gap 1.51 eV, as in HSE06. That is also its band gap.", "The transition across r²SCAN's least direct gap, at Γ, is forbidden or nearly so: its Kane energy 2|p|²/m is under 0.01 eV. The first transition at that point whose mean Kane energy is 1 eV or more lies 0.92 eV higher.", "Direct absorption that is under 1 per μm, but can still matter in a thick piece, begins at the least direct gap of 1.51 eV.", "Some polarisation reaches 1 per μm at 1.96 eV, and at 2.52 eV all of them do, a spread of 0.55 eV. By axis, it is first reached at 2.06 eV along a, 2.52 eV along b and 1.96 eV along c. In between, the strongest absorption falls back to 1.6 per μm, at 2.30 eV.", "Up to 9 eV, the mean ε₂, smoothed by 0.1 eV, has a peak of 11 at 6.0 eV.", "Light of 589 nm lies above the direct gap, so the index there is the real part of a complex one, which we haven't tested and which can change fast with the wavelength. The mean index rises by 0.1789 from 656 to 486 nm, for an Abbe number of 10.4, which doesn't count, since the crystal absorbs at or near those wavelengths.", "Sunlight (AM1.5G) offers 28.8 mA/cm² above the band gap of 1.51 eV, of which a film 500 nm thick on a mirror, with no reflection at its front, absorbs 12.1. With only the radiative loss of a perfect absorber with that gap, a film's efficiency would be 13.2%.", "The remaining notes are on the crystal's structure and ground state.", "At its size, the gap in r²SCAN is typically 20 to 40% too narrow, by our tests, and can be under half the real one."]}, "run_times": {"this_property": ["Our DFT code, HSE06 single point with band energies (20 atoms, 32 k-points, bands at 3 k-points): 3.3 min on 32 vCPUs (Intel Xeon).", "Our DFT code, r²SCAN single point with independent-particle optics (20 atoms, 48 k-points, 24-point k-mesh for the optics, 205 bands, k·p interpolation between the k-points): 2.1 min on 4 vCPUs (Intel Xeon).", "Our DFT code, r²SCAN single point with independent-particle optics (20 atoms, 48 k-points, 1 k-point for the optics, 69 empty bands): 42 s on 4 vCPUs (Intel Xeon).", "Together these used 1.9 vCPU-hours."]}}